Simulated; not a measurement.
{"fragment": "CH3", "formula": "CH3", "covered_by": "(Cp)*, 6 in the cell, or 3.0 a nm²", "abbreviations": {"Cp": "cyclopentadienyl, C5H5"}, "face": "Al₃Sc(111)", "about": "Part of a network of reactions for the thermal atomic layer deposition of Al3Sc on itself. The slab was cut from the crystal at rev-vdW-DF2's lattice (a = 4.094 Å), and is 7.3 Å thick, with its lowest 50% of atoms held and Al and Sc outermost. In rev-vdW-DF2 it had the lowest surface energy of 9 endings of 5 low-index faces that aren't polar, each in its smallest cell, at chemical potentials midway between those of the film's equilibria with its two neighbouring solids. In rev-vdW-DF2's tests of this slab with Cl, CO and an adatom, a finer k-mesh than the energies' moved an energy of adsorption by up to 0.03 eV (2.3%), a wider cell (where the site was the same) by 0.04 eV (2.8%), and more held layers by 0.11 eV (7.6%), where the percentages are of those energies' mean size.", "method": "Plane-wave PAW DFT in our DFT code. rev-vdW-DF2 made the structures and vibrations, from starts that learned potentials proposed, and r²SCAN+rVV10, optB88-vdW and RPBE are single points on those structures. optB88-vdW is close kin to rev-vdW-DF2, so their agreement shows little. RPBE has no dispersion, so it binds large fragments too weakly, to the slab and to each other. A star marks what is adsorbed. Energies are electronic, with no zero-point energy unless they say so. PET-MAD ran with D3 dispersion. The slab is Al84Sc28, with its lowest 56 atoms held, in a cell of 2.03 nm² by 25 Å, with a dipole correction. Its k-mesh is 2×2 shifted for structures and 2×2 shifted for energies, which are extrapolated from a Gaussian smearing of 0.2 eV. Each energy had a search for lower electronic states. rev-vdW-DF2's also tested for a magnet, and the other methods have spin only where it found one. In a bond or a structure the slab's atoms are marked (s) and the layer's (l), and z is from the slab's highest atom under the layer alone. Atoms count as bonded within 1.22 times the sum of their covalent radii plus 0.1 Å, and hollows of different stacking aren't told apart. Wavenumbers are with the slab held still, so by the reduced mass the stretch of a bond to one of its atoms is too low, by up to about half where that atom is much the lighter. The layer is held still too, so the stretch of a heavy atom's bond to one of its light atoms can be several times too low. The layer's copies are spectators, and whatever the equation names is added to them. Every structure has that same count, which stay whole on the slab but are arranged anew, and its energy is taken against the layer alone, as its own search arranged it, which needn't be the lowest way. What is added can squeeze the spectators into the rest of a small cell, which can cost more than on a wide face at this coverage. Only a metal atom that is added, bare or in a complex, may bond to spectators, and not if one of its ligands is their like. Any other bond to one counts as another species, and so as another step. Whether such a layer would form, or last at a process's temperature, isn't tested here.", "the_layer_alone_in_rev-vdW-DF2": {"copies_by_their_bonds": {"C to 1 Sc (×5)": 6}, "it_rebuilds_the_face": "It moves atoms of the slab by up to about 1.3 Å."}, "known_errors": ["Against 9 binding energies of H, O and small molecules on Ru, Rh and Ir, derived from measurements, the mean absolute error was 0.33 eV (29% of the mean size) in rev-vdW-DF2, 0.49 (43%) in r²SCAN+rVV10, 0.33 (29%) in optB88-vdW and 0.29 (25%) in RPBE. In rev-vdW-DF2, all of them were too strong. RPBE's error is mostly that of NH₃ and two alkanes, which it binds too weakly or not at all. In rev-vdW-DF2, 7 differences between them of over 0.2 eV (0.61 on average) were 25% off, and 100% had the right sign. So rev-vdW-DF2 missed our pass mark (0.2 eV and 25%, with differences under 50% off and 85% right in sign). Trends between faces are barely tested. No measured case had a halogen, a precursor or a large ligand, or was on Mo or a compound.", "That check is of clean faces. Among spectators only two values were checked, water's binding among O on Ru and CO's barrier to burning among O on Rh (with 0.44 of a layer, against the measured 0.5), and the mean absolute error was 0.18 eV (20% of the mean size) in rev-vdW-DF2, 0.33 (37%) in r²SCAN+rVV10, 0.18 (21%) in optB88-vdW and 0.27 (30%) in RPBE. These are too few for a pass.", "A lower arrangement may exist. A fragment that is no step's reactant has seldom had such a start.", "Of 161 random states and tops on covered faces, a search twice as long from another seed found one lower by over 0.1 eV for 29 (18%), by 1.12 eV at most, and only a higher one for 25. It found one for 1 of the 2 that had none.", "In 14 random cases with no spin in the narrower cells, VASP's r²SCAN+rVV10 gave the saddles' heights over their two ends within 0.008 eV of this program's on average (1.0% of their mean size), and 0.04 eV at worst."], "search": "The learned potential PET-MAD relaxed 126 starts, and then 64 changes to the lowest. Some were set aside, as it bonded to a spectator (22 starts). Another learned potential relaxed the lowest again. DFT relaxed 4 of the proposed structures.", "reaction": "CH3(g) → CH3*", "its_energy_eV": {"covered": {"rev-vdW-DF2": -2.01, "r²SCAN+rVV10": -1.89, "optB88-vdW": -2.02, "RPBE": -1.37, "range": "0.65 eV, 36% of their mean size (0.13 eV without RPBE)", "signs": "agree"}, "clean": {"rev-vdW-DF2": -2.17, "r²SCAN+rVV10": -2.07, "optB88-vdW": -2.15, "RPBE": -1.66}}, "rise_from_the_clean_face_eV": {"rev-vdW-DF2": 0.17, "r²SCAN+rVV10": 0.18, "optB88-vdW": 0.13, "RPBE": 0.29, "range": "0.16 eV, 83% of their mean size (0.05 eV without RPBE)", "signs": "agree"}, "in_rev-vdW-DF2": {"bonded": "C to 1 Al and 1 Sc; H to 1 Sc", "bonded_on_the_clean_face": "C to 1 Al and 1 Sc; H to 1 Sc", "bonds_to_the_slab_Å": {"C1–Al(s)": [2.12], "C1–Sc(s)": [2.57], "H3–Sc(s)": [2.2]}, "own_bonds_Å": {"C1–H2": 1.1, "C1–H3": 1.12, "C1–H4": 1.1}, "bader_charge_e": -0.77, "bader_charges_e": {"C1": -0.69, "H2": -0.0, "H3": -0.07, "H4": -0.0}, "work_function_eV": {"the_layer_alone": 4.02, "with_it": 4.01}, "wavenumbers_cm-1": "154 241 249 382 601 698 1230 1327 1425 2782 2943 2996", "to_the_nearest_spectators_Å": ["H4–H(l) 2.01", "H2–H(l) 2.26", "H4–H(l) 2.39"], "structure_Å": "C1 0.00 0.00 0.66; H2 -0.70 0.67 1.18; H3 0.99 0.49 0.82; H4 0.07 -0.93 1.25; Sc(s) 1.60 0.47 -1.29; Al(s) -1.04 -0.50 -1.11; H(l) -1.53 -2.11 1.52; H(l) -1.00 2.87 1.61; H(l) 0.87 -2.96 2.23"}, "notes": ["Some of the clean face's values are from a cell of another width."], "notes_on_the_results": {"doubts": ["CH3*, with the layer, moves an atom of the slab by about 1.33 Å, so it doesn't simply lie on the face as that was cut."]}, "run_times": ["a search for a fragment's layers with the learned potential PET-MAD (192 atoms): 4,096 s on 16 vCPUs (AMD EPYC).", "anneals by molecular dynamics, and relaxations with a learned potential, and not DFT (172 atoms): 144 s on one shared H100.", "relaxations with a learned potential, and not DFT, 2 runs (172 to 176 atoms): 2 to 4 s each on one shared H100.", "rev-vdW-DF2 relaxation of a slab in our DFT code, 9 runs (172 to 176 atoms): 231 to 936 s each on 16 vCPUs (AMD EPYC, Intel Xeon).", "rev-vdW-DF2 single point on a slab in our DFT code, with a search for lower electronic states, 3 runs (172 to 176 atoms): 57 to 268 s each on 16 vCPUs (AMD EPYC, Intel Xeon).", "a search for a fragment's poses with the learned potential PET-MAD (116 atoms): 140 s on 16 vCPUs (AMD EPYC).", "a search for a fragment's poses among spectators with the learned potential PET-MAD (176 atoms): 1,174 s on 16 vCPUs (AMD EPYC).", "r²SCAN+rVV10 single point on a slab in our DFT code, with a search for lower electronic states, 2 runs (172 to 176 atoms): 101 to 347 s each on 16 vCPUs (AMD EPYC, Intel Xeon).", "optB88-vdW single point on a slab in our DFT code, with a search for lower electronic states, 2 runs (172 to 176 atoms): 57 to 64 s each on 16 vCPUs (AMD EPYC).", "RPBE single point on a slab in our DFT code, with a search for lower electronic states, 2 runs (172 to 176 atoms): 45 to 89 s each on 16 vCPUs (AMD EPYC, Intel Xeon).", "rev-vdW-DF2 force constants of an adsorbate by finite differences in our DFT code (176 atoms): 956 s on 16 vCPUs (Intel Xeon)."]}